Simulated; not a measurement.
{"formula": "InAlP2", "space_group": "P-4m2", "property": "a dopant's or impurity's charge states, levels and formation energy", "of": {"defect": "Bi on In's site"}, "series": ["Guests on In's site in InAlP2 (P-4m2)", "Bi on In's site in different crystals"], "results": {"r²SCAN": {"method": {"name": "r²SCAN supercell at one k-point, searched from several starting structures in PBEsol, corrected for its size, and set against HSE06's band edges, with the energies of the states that are stable or nearly so from a larger supercell of 96 atoms", "program": "VASP 6.6.1 for the supercells and the alignment of the band edges, and our DFT code for the host's permittivities, gap in HSE06 and competing phases, with our own scripts for the search, the relaxations and the size correction", "known_error": "As it's run here, against 16 measured levels of s and p elements on a site (12 in Si or Ge), this method was 0.09 eV off on average, or 7% of the gap (34% at worst), where guessing mid-gap is 31% off. That passed our mark. It gave no value for 2 more. The tests of the method as it's run here weren't blind: the calculation, and our rules for which values count, were refined after results on those cases had been seen, though nothing was fitted to them. Formation energies were checked only for 8 interstitial 3d metals in Si, and were 0.43 eV (16%) from measured ones on average, and mostly too low.", "formation_energies": "They are VASP's, all shifted by under 0.01 eV, which is our DFT code's difference from it on single points at a charge of 0, each with its own elements. That is because VASP's PAW files here are lighter."}, "values": {"host_band_gap_in_HSE06_eV": 2.27, "stable_charges": [2, 1, 0], "further_charges_may_be_stable": true, "transition_levels": [{"charges": "+2/+1", "above_valence_band_eV": 0.38, "below_conduction_band_eV": 1.89}, {"charges": "+1/0", "above_valence_band_eV": 0.95, "below_conduction_band_eV": 1.31}], "formation_energy_with_fermi_level_at_valence_band_top_eV": {"+2": 0.17, "+1": 0.55, "0": 1.5}, "formation_energy_with_fermi_level_in_mid_gap_eV": 1.5, "growth_for_these_energies": {"favours_the_defect": "most", "chemical_potentials_from_elements_at_0_K_eV": {"Bi": 0.0, "In": -0.76}, "in_equilibrium_with": ["the phases into which the crystal would decompose, in its place", "elemental Bi", "elemental P", "solid InP from the Materials Project"]}, "unpaired_electrons": {"+2": 0, "+1": 1, "0": 0}, "capture_of_a_carrier": {"charge_before": 1, "captures": "electron", "zero_phonon_line_eV": 1.31, "relaxation_energy_eV": 0.16, "mean_phonon_energy_meV": 40, "huang_rhys_factor": 4.0, "classical_barrier_to_nonradiative_capture_eV": 2.09, "emission_peak_if_radiative_eV": 1.15, "emission_width_at_300_K_eV": 0.23}}, "bader_charges": {"method": "Bader's partition of r²SCAN's density in our DFT code, on VASP's structures and spins, in units of e. They are usually much smaller than formal charges.", "by_the_cell's_charge": {"+2": {"guest": 0.8, "atom_that_it_replaces": 0.97, "nearest_neighbours": [{"element": "P", "count": 4, "mean_charge": -1.29, "in_the_perfect_crystal": -1.59}]}, "+1": {"guest": 0.82, "atom_that_it_replaces": 0.97, "nearest_neighbours": [{"element": "P", "count": 4, "mean_charge": -1.42, "in_the_perfect_crystal": -1.59}]}, "0": {"guest": 0.84, "atom_that_it_replaces": 0.97, "nearest_neighbours": [{"element": "P", "count": 4, "mean_charge": -1.56, "in_the_perfect_crystal": -1.59}]}}}, "second_code": {"method": "Our DFT code repeated the stable states in r²SCAN as single points on VASP's structures and spins, with its own PAW files and its own energies of the elements. It then searched each for a lower electronic state, with the spin free and the atoms held. The structures, the band edges, any change in a larger supercell and any hydrogen-like estimate are taken from the first calculation, so those aren't checked.", "levels_above_valence_band": {"(+2/+1)": {"VASP_eV": 0.38, "dft_eV": 0.41, "difference_as_percent_of_the_gap": 1.5}, "(+1/0)": {"VASP_eV": 0.95, "dft_eV": 0.96, "difference_as_percent_of_the_gap": 0.3}}, "formation_energy_from_the_elements_in_mid_gap": {"VASP_eV": 2.25, "dft_eV": 2.25, "difference_as_percent": 0.1}, "search_by_charge": {"+2": "It found no state more than 0.05 eV lower.", "+1": "It found no state more than 0.05 eV lower.", "0": "It found no state more than 0.05 eV lower."}}, "g0w0": {"method": "Our DFT code ran G₀W₀ from r²SCAN, without spin–orbit coupling, on the host's own cell, with a k-mesh of 4×4×3, and on the defect's closed shells, with the supercell's 48 sites and one k-point. A closed shell's quasiparticle gives the level with the atoms held, and our own code corrects that for the cell's size, taking its charge as a point. VASP's energy of the relaxation that follows is added where an electron leaves, and subtracted where one arrives. A level that takes several electrons at once is the mean of its steps. These levels weren't converged in the cell's size or checked against measurements, and a d or f level can depend strongly on the functional from which G₀W₀ starts.", "host's_gap_eV": 2.49, "levels": {"(+2/+1)": {"r²SCAN's_level_as_percent_of_HSE06's_gap": 17, "G₀W₀'s_level_above_its_valence_band_eV": 0.48, "as_percent_of_its_gap": 19, "steps": [{"from_charge": 2, "to_charge": 1, "G₀W₀'s_level_with_the_atoms_held_eV": 0.62, "r²SCAN's_relaxation_energy_eV": 0.19, "change_in_a_larger_supercell_eV": 0.04}]}, "(+1/0)": {"r²SCAN's_level_as_percent_of_HSE06's_gap": 42, "G₀W₀'s_level_above_its_valence_band_eV": 1.04, "as_percent_of_its_gap": 42, "steps": [{"from_charge": 0, "to_charge": 1, "G₀W₀'s_level_with_the_atoms_held_eV": 0.83, "r²SCAN's_relaxation_energy_eV": 0.19, "change_in_a_larger_supercell_eV": 0.02}]}}}}, "HSE06": {"method": {"name": "HSE06 supercell at one k-point, with the atoms relaxed from where r²SCAN left them after a search in PBEsol, and corrected for its size, with r²SCAN's changes of energy in a larger supercell of 96 atoms", "program": "Our DFT code, after the semilocal runs in VASP 6.6.1, with our own scripts for the search, the relaxations and the size correction", "known_error": "As it's run here, against 18 measured levels of s and p elements on a site (13 in Si or Ge), this method was 0.08 eV off on average, or 9% of the gap (36% at worst), and mostly too high, where guessing mid-gap is 32% off. That passed our mark. The tests of the method as it's run here weren't blind: the calculation, and our rules for which values count, were refined after results on those cases had been seen, though nothing was fitted to them."}, "values": {"host_band_gap_eV": 2.27, "stable_charges": [2, 1, 0], "further_charges_may_be_stable": true, "transition_levels": [{"charges": "+2/+1", "above_valence_band_eV": 0.45, "below_conduction_band_eV": 1.81}, {"charges": "+1/0", "above_valence_band_eV": 0.95, "below_conduction_band_eV": 1.31}]}}, "DD-RSH-CAM": {"method": {"name": "DD-RSH-CAM supercell at one k-point, with the atoms relaxed from where r²SCAN left them after a search in PBEsol, and corrected for its size, with r²SCAN's changes of energy in a larger supercell of 96 atoms", "program": "Our DFT code, after the semilocal runs in VASP 6.6.1, with our own scripts for the search, the relaxations and the size correction", "known_error": "As it's run here, against 16 measured levels of s and p elements on a site (13 in Si or Ge), this method was 0.10 eV off on average, or 10% of the gap (42% at worst), and mostly too high, where guessing mid-gap is 31% off. That passed our mark. It gave no value for 2 more. The tests of the method as it's run here weren't blind: the calculation, and our rules for which values count, were refined after results on those cases had been seen, though nothing was fitted to them."}, "values": {"host_band_gap_eV": 2.38, "stable_charges": [2, 1, 0], "further_charges_may_be_stable": true, "transition_levels": [{"charges": "+2/+1", "above_valence_band_eV": 0.57, "below_conduction_band_eV": 1.8}, {"charges": "+1/0", "above_valence_band_eV": 1.07, "below_conduction_band_eV": 1.3}], "capture_of_a_carrier": {"charge_before": 1, "captures": "electron", "zero_phonon_line_eV": 1.3, "relaxation_energy_eV": 0.18, "mean_phonon_energy_meV": 40, "huang_rhys_factor": 4.6, "classical_barrier_to_nonradiative_capture_eV": 1.72, "emission_peak_if_radiative_eV": 1.12, "emission_width_at_300_K_eV": 0.25}}}}, "formation_energy_from_the_elements_in_mid_gap": {"about": "The guest comes from its element at 0 K, and any atom that it replaces returns to its own, so no compound limits their chemical potentials. The Fermi level is in the middle of HSE06's gap, and each method has its own lowest charge there. The elements have r²SCAN's structures and magnetic orders in each method, but for weak moments and moves worth under 0.05 eV, and any change that r²SCAN found in a larger supercell is added in each. Unless it's noted otherwise, the r²SCAN and rev-vdW-DF2 values are VASP's, shifted by our DFT code's difference from it on single points in r²SCAN. The HSE06 value comes from the same code and supercells as its levels, with no dispersion forces. The rev-vdW-DF2 value comes from single points in VASP on r²SCAN's structures and spins, at each charge within 0.5 eV of the lowest in r²SCAN. HSE06's and rev-vdW-DF2's formation energies haven't been checked against measurements.", "r²SCAN": {"program": "VASP, shifted towards our DFT code", "charge": 0, "energy_eV": 2.25}, "HSE06": {"program": "our DFT code", "charge": 0, "energy_eV": 2.25, "by_charge_with_fermi_level_at_valence_band_top_eV": {"+2": 0.84, "+1": 1.3, "0": 2.25}}, "rev-vdW-DF2": {"program": "VASP, shifted towards our DFT code", "charge": 0, "energy_eV": 1.87}, "agreement": {"on_the_sign": "they agree", "spread_eV": 0.38, "spread_as_percent_of_the_mean_size": 18}}, "explaining_quantities": {"about": "These are for the first supercell, and the charges that came out stable, except those whose energy is only an estimate. Each functional relaxes from the last one's structure, and stops once it's predicted to gain under 8 meV more (16 in r²SCAN, after its first step), so distances may be a few hundredths of an Å off its own minimum, or still the last one's. One k-point can split bonds that should be equal, by as much as 6% for a soft centre in a narrow gap, and so a splitting of that size doesn't show a real distortion. A guest's move off its site may be false too. Orbitals are Kohn–Sham ones at the supercell's one k-point, which misses the band edges, and count from that functional's own valence-band top with no correction for the cell's charge, so they aren't transition levels. The nearest atoms needn't all be bonded.", "host_band_edges_on_r²SCAN's_structure_with_the_mean_potentials_aligned": {"r²SCAN": {"valence_band_top_eV": 0.0, "conduction_band_bottom_eV": 1.92}, "HSE06": {"valence_band_top_eV": -0.27, "conduction_band_bottom_eV": 2.0}}, "host_static_permittivity_in_r²SCAN_principal_values": [10.9, 10.9, 11.0], "r²SCAN": {"moments_and_shares": "within VASP's atomic spheres", "nearest_atoms_of_the_replaced_atom_Å": {"P": [2.54, 2.54, 2.54, 2.54]}, "by_charge": {"+2": {"nearest_atoms_Å": {"P": [2.62, 2.62, 2.62, 2.63]}, "guest_off_its_site_Å": 0.01, "largest_move_of_a_host_atom_Å": 0.1, "the_cell's_moment_μB": 0, "highest_filled_orbital": {"eV": -0.47, "percent_on_the_guest": 0}, "lowest_empty_orbital": {"eV": 0.57, "percent_on_the_guest": 21}}, "+1": {"nearest_atoms_Å": {"P": [2.69, 2.69, 2.69, 2.7]}, "guest_off_its_site_Å": 0.01, "largest_move_of_a_host_atom_Å": 0.16, "the_cell's_moment_μB": 1, "moment_on_the_guest_μB": -0.01, "highest_filled_orbital": {"eV": 0.4, "percent_on_the_guest": 19}, "lowest_empty_orbital": {"eV": 0.87, "percent_on_the_guest": 20}}, "0": {"nearest_atoms_Å": {"P": [2.74, 2.75, 2.75, 2.75]}, "guest_off_its_site_Å": 0.02, "largest_move_of_a_host_atom_Å": 0.22, "the_cell's_moment_μB": 0, "highest_filled_orbital": {"eV": 0.71, "percent_on_the_guest": 18}, "lowest_empty_orbital": {"eV": 2.11, "percent_on_the_guest": 9}}}}, "HSE06": {"moments_and_shares": "Hirshfeld's and Voronoi's, in our DFT code", "nearest_atoms_of_the_replaced_atom_Å": {"P": [2.54, 2.54, 2.54, 2.54]}, "by_charge": {"+2": {"nearest_atoms_Å": {"P": [2.58, 2.58, 2.59, 2.59]}, "guest_off_its_site_Å": 0.01, "largest_move_of_a_host_atom_Å": 0.09, "the_cell's_moment_μB": 0, "highest_filled_orbital": {"eV": -0.51, "percent_on_the_guest": 0}, "lowest_empty_orbital": {"eV": 1.14, "percent_on_the_guest": 12}}, "+1": {"nearest_atoms_Å": {"P": [2.65, 2.65, 2.65, 2.65]}, "guest_off_its_site_Å": 0.01, "largest_move_of_a_host_atom_Å": 0.12, "the_cell's_moment_μB": 1, "moment_on_the_guest_μB": 0.07, "highest_filled_orbital": {"eV": 0.59, "percent_on_the_guest": 12}, "lowest_empty_orbital": {"eV": 1.35, "percent_on_the_guest": 12}}, "0": {"nearest_atoms_Å": {"P": [2.72, 2.72, 2.72, 2.73]}, "guest_off_its_site_Å": 0.01, "largest_move_of_a_host_atom_Å": 0.19, "the_cell's_moment_μB": 0, "highest_filled_orbital": {"eV": 0.83, "percent_on_the_guest": 11}, "lowest_empty_orbital": {"eV": 2.49, "percent_on_the_guest": 5}}}}, "DD-RSH-CAM": {"moments_and_shares": "Hirshfeld's and Voronoi's, in our DFT code", "nearest_atoms_of_the_replaced_atom_Å": {"P": [2.54, 2.54, 2.54, 2.54]}, "by_charge": {"+2": {"nearest_atoms_Å": {"P": [2.58, 2.58, 2.58, 2.59]}, "guest_off_its_site_Å": 0.02, "largest_move_of_a_host_atom_Å": 0.09, "the_cell's_moment_μB": 0, "highest_filled_orbital": {"eV": -0.5, "percent_on_the_guest": 0}, "lowest_empty_orbital": {"eV": 1.35, "percent_on_the_guest": 12}}, "+1": {"nearest_atoms_Å": {"P": [2.66, 2.67, 2.67, 2.67]}, "guest_off_its_site_Å": 0.01, "largest_move_of_a_host_atom_Å": 0.13, "the_cell's_moment_μB": 1, "moment_on_the_guest_μB": 0.07, "highest_filled_orbital": {"eV": 0.6, "percent_on_the_guest": 11}, "lowest_empty_orbital": {"eV": 1.53, "percent_on_the_guest": 11}}, "0": {"nearest_atoms_Å": {"P": [2.72, 2.72, 2.72, 2.73]}, "guest_off_its_site_Å": 0.01, "largest_move_of_a_host_atom_Å": 0.19, "the_cell's_moment_μB": 0, "highest_filled_orbital": {"eV": 0.86, "percent_on_the_guest": 11}, "lowest_empty_orbital": {"eV": 2.61, "percent_on_the_guest": 4}}}}}, "structure": {"host": {"relaxed_in": "r²SCAN", "relaxed_by": "our DFT code", "cell": {"a": 4.016, "c": 5.694}, "sites": [["In", "1a", 0, 0, 0], ["Al", "1c", 0.5, 0.5, 0.5], ["P", "2g", 0, 0.5, 0.2724]], "starting_structure": "a calculated one, made by putting other elements into a structure from the Materials Project or the Crystallography Open Database and relaxing it with the learned potential PET-OMat"}, "defect_in_r²SCAN": {"supercell_vectors_Å": [[-4.016, -8.033, -5.694], [4.016, -8.033, 5.694], [-8.033, 4.016, 5.694]], "the_16_nearest_atoms_from_the_guest_by_charge_Å": {"+2": [["P", -0.01, -2.08, 1.59], ["P", -0.01, 2.08, 1.59], ["P", 2.09, 0.0, -1.58], ["P", -2.1, 0.0, -1.58], ["Al", 1.98, -2.06, -2.86], ["Al", 2.06, 1.98, 2.88], ["Al", 2.06, -1.99, 2.88], ["Al", -2.0, 2.07, -2.87], ["Al", 2.0, 2.07, -2.87], ["Al", -2.01, -2.06, -2.88], ["Al", -2.07, 1.99, 2.89], ["Al", -2.07, -2.01, 2.89], ["In", 4.08, -0.01, 0.06], ["In", 0.01, 4.09, -0.04], ["In", 0.0, -4.09, -0.04], ["In", -4.09, 0.0, 0.06]], "+1": [["P", -0.02, -2.13, 1.64], ["P", -0.02, 2.13, 1.64], ["P", 2.13, 0.01, -1.65], ["P", -2.14, 0.0, -1.64], ["In", 4.05, 0.01, 0.04], ["In", 0.0, -4.05, -0.03], ["Al", 2.04, -2.01, 2.88], ["In", -0.01, 4.06, -0.03], ["Al", 2.0, -2.04, -2.89], ["Al", 2.04, 2.01, 2.88], ["Al", -2.02, -2.04, -2.89], ["In", -4.07, 0.0, 0.02], ["Al", 2.01, 2.06, -2.89], ["Al", -2.02, 2.05, -2.89], ["Al", -2.06, 2.02, 2.89], ["Al", -2.07, -2.01, 2.89]], "0": [["P", -0.02, -2.16, 1.69], ["P", -0.01, 2.16, 1.7], ["P", 2.16, -0.01, -1.71], ["P", -2.16, -0.01, -1.7], ["In", -0.01, 4.02, -0.01], ["In", 4.02, 0.01, 0.01], ["In", 0.0, -4.03, -0.01], ["In", -4.05, -0.03, -0.02], ["Al", 2.02, -2.04, 2.89], ["Al", 2.02, 2.02, -2.91], ["Al", -2.04, 2.02, 2.89], ["Al", 2.02, 2.03, 2.9], ["Al", -2.04, 2.01, -2.9], ["Al", 2.02, -2.04, -2.9], ["Al", -2.05, -2.04, 2.89], ["Al", -2.04, -2.04, -2.9]]}}}, "notes": {"on all the methods": ["Charges from +2 to 0 were calculated, in a supercell of 48 atoms whose images lie 10.6 Å apart. There, at one mean-value k-point, away from Γ, VASP relaxed 22 defect structures with PBEsol, and then, with r²SCAN, the best at each charge that the defect held. A relaxation stops, often at its first step in the second functional, once it is predicted to gain under 4 meV more in the first or 8 meV in the second (16 after its first step), and that gain is counted. One that runs out of steps may have up to 50 meV left. The size correction (after Kumagai and Oba) uses a static permittivity of 10.9 to 11.0 by axis. Of the structures in PBEsol, 12 began from random distortions, at charges of +2, +1 and 0. Where PBEsol left other forms near the best there, the lowest few were relaxed in r²SCAN too. That stage found no clearly lower state that is counted.", "Spin–orbit coupling is left out, and could move a level in the 6p shell of Bi by half an eV or more, though hardly one in its 6s shell. No run was made at a negative charge, since the search stops where PBEsol shows no level of the defect's own for more electrons, so such a state isn't ruled out.", "Only the nearest neighbours are listed, so longer bonds may be left out.", "Every value leaves out spin–orbit coupling, which in r²SCAN narrows the host's gap by 0.05 eV (3%).", "The host was relaxed with its symmetry kept. On a coarser k-mesh that both codes took, VASP's gap with the supercell's PAW files differs from our DFT code's in HSE06 by +0.003 eV (+0.1%), and in DD-RSH-CAM by +0.011 eV (+0.5%).", "DD-RSH-CAM's share of exact exchange comes from the electronic permittivity in r²SCAN, and wasn't made self-consistent. Fitted to the screening in the random-phase approximation on r²SCAN's bands, its inverse range is 1.22 Å⁻¹.", "The search can still miss a lower structure. In 91 settled defects of a random sample, twelve further random starting structures at each charge that they held lowered the least energy at some Fermi level by over 0.1 eV in 11, in r²SCAN's first supercell. The median of those falls was 0.4 eV (17% of the gap), and the largest 1.9 eV. Counting unstable charges too, 27 of 424 states fell by over 0.1 eV. This record's values include no such further random structures.", "To scale any error here, 0.1 eV is 4.4% of this crystal's gap in HSE06. The tests and other runs of ours that the methods' notes cite mostly used earlier builds of the programs."], "on r²SCAN": ["Aligned by the mean electrostatic potential, HSE06's valence-band top lies 0.27 eV below r²SCAN's, and its conduction-band bottom 0.08 eV above r²SCAN's, whose gap is 1.92 eV with the supercell's settings. Unless it is said below, a deep level stays put while those edges move, so its depth changes by that edge's shift.", "With r²SCAN, VASP also relaxed the states that are stable or nearly so in a larger supercell, of 96 atoms whose images lie 13.9 Å apart, and corrected them likewise. That changed their energies by −0.09 eV at +2, −0.04 eV at +1 and −0.02 eV at 0. The results include those changes, while the structures and the relaxation that follows a capture are the first cell's. Any other charge takes the change of the nearest one that was repeated. Counting from the valence-band top, the first cell alone gave (+2/+1) at 0.34 eV; (+1/0) at 0.93 eV.", "At a charge of +2, it has 4 P at 2.62 Å, where In had 4 P at 2.54 Å. At a charge of +1, with one unpaired electron and 80% of the atoms' spin on four P, it has 4 P at 2.69 Å, where In had 4 P at 2.54 Å. At a charge of 0, it has 4 P at 2.75 Å, where In had 4 P at 2.54 Å.", "These energies put the crystal 14 meV per atom above its competing phases of other formulas, which is within the functional's error, so it is taken as level with them, which narrows the chemical potentials' range or fixes them.", "The atoms then move, by 1.4 amu^½ Å in mass-weighted distance, and give 0.16 eV to phonons, so the emission peaks at 1.15 eV. Of that relaxation, 0.05 eV is the correction for the cell's size, mostly for the ions' polarisation beyond it. The motion and its forces are only those within the cell. By the forces that set off that motion, the phonons' mean energy is 40 meV, and so the Huang–Rhys factor is 4.0. That makes the band 0.19 eV wide at half its height in the cold, and 0.23 eV at 300 K. The two states' parabolas cross 2.1 eV up, which is the classical barrier to capture without light. Any error in HSE06's gap passes into these energies. Stiff modes rule the phonons' mean energy, so the Huang–Rhys factor is a lower bound. In our tests of an earlier version of this method in GaN, emission peaks were 0.15 to 0.9 eV too low, or 4 to 26% of its gap.", "The chemical potentials rest on energies at 0 K in r²SCAN, by our DFT code, of the elements, the host and any competing phases, each relaxed within its symmetry and searched for lower magnetic states in small cells. Those phases were picked from lists of known and predicted crystals by earlier calculations and learned potentials' estimates, so one may have been missed. Unmeasured cells that seem to be only the host with a little of the guest weren't counted."], "on HSE06": ["Our DFT code then relaxed the perfect cell and three of the defect's structures in HSE06, on the same lattice. The perfect cell's atoms hardly moved. The valence-band top and the gap of 2.27 eV are HSE06's by our DFT code for the crystal's own cell, whose atoms were relaxed likewise, but on a k-mesh and with its symmetry kept. That hardly changed the gap.", "At each structure's end our DFT code searched for a lower electronic state, with the net spin free. The atoms were held in that search, so it can miss a state that is lower only once they have moved. For the states that count it found none more than 0.03 eV lower.", "With r²SCAN, VASP also relaxed the states that are stable or nearly so in a larger supercell, of 96 atoms whose images lie 13.9 Å apart, and corrected them likewise. That changed their energies by −0.09 eV at +2, −0.04 eV at +1 and −0.02 eV at 0. HSE06 wasn't run in that cell, and its energies at those charges are given the same changes. Any other charge takes the change of the nearest one that was repeated.", "No negative state was found to be stable in the gap.", "Counting from the valence-band top, the study from r²SCAN's energies, in the same gap, has (+2/+1) at 0.38 eV; (+1/0) at 0.95 eV.", "At a charge of +2, it has 4 P at 2.58 Å, where In had 4 P at 2.54 Å. At a charge of +1, with one unpaired electron and 72% of the atoms' spin on four P and one Bi, it has 4 P at 2.65 Å, where In had 4 P at 2.54 Å. At a charge of 0, it has 4 P at 2.72 Å, where In had 4 P at 2.54 Å.", "The defect's own relaxation in HSE06 gained 0.02 eV at +2, 0.01 eV at +1 and 0.02 eV at 0.", "The atoms then move, by 1.4 amu^½ Å in mass-weighted distance, and give 0.22 eV to phonons, so the emission peaks at 1.10 eV. Of that relaxation, 0.05 eV is the correction for the cell's size, mostly for the ions' polarisation beyond it. The motion and its forces are only those within the cell. By the forces that set off that motion, the phonons' mean energy is 40 meV, and so the Huang–Rhys factor is 5.4. That makes the band 0.22 eV wide at half its height in the cold, and 0.27 eV at 300 K. The two states' parabolas cross 1.4 eV up, which is the classical barrier to capture without light. Any error in HSE06's gap passes into these energies. Stiff modes rule the phonons' mean energy, so the Huang–Rhys factor is a lower bound. This hybrid's light, as it's calculated here, wasn't checked against measurement."], "on DD-RSH-CAM": ["Our DFT code then relaxed the perfect cell and three of the defect's structures in DD-RSH-CAM, on the same lattice. The perfect cell's atoms moved by up to 0.01 Å, which gained 0.00 eV, and the defect's structures were given the same moves beforehand. The valence-band top and the gap of 2.38 eV are DD-RSH-CAM's by our DFT code for the crystal's own cell, whose atoms were relaxed likewise, but on a k-mesh and with its symmetry kept. That hardly changed the gap. DD-RSH-CAM's share of exact exchange falls from 100% at short range to 12% at long range, which is the inverse of the crystal's electronic permittivity, and is half way between at 0.4 Å.", "At each structure's end our DFT code searched for a lower electronic state, with the net spin free. The atoms were held in that search, so it can miss a state that is lower only once they have moved. For the states that count it found none more than 0.03 eV lower.", "With r²SCAN, VASP also relaxed the states that are stable or nearly so in a larger supercell, of 96 atoms whose images lie 13.9 Å apart, and corrected them likewise. That changed their energies by −0.09 eV at +2, −0.04 eV at +1 and −0.02 eV at 0. DD-RSH-CAM wasn't run in that cell, and its energies at those charges are given the same changes. Any other charge takes the change of the nearest one that was repeated.", "As the Fermi level rises through the gap, the defect's charge goes from +2 to +1, then 0. (+2/+1) lies 0.57 eV above the valence-band top and 1.80 eV below the conduction-band bottom. (+1/0) lies 1.07 eV above the valence-band top and 1.30 eV below the conduction-band bottom. No negative state was found to be stable in the gap.", "Counting from the valence-band top, the study from r²SCAN's energies, in HSE06's gap of 2.3 eV, has (+2/+1) at 0.38 eV; (+1/0) at 0.95 eV.", "At a charge of +2, it has 4 P at 2.58 Å, where In had 4 P at 2.54 Å. At a charge of +1, with one unpaired electron and 65% of the atoms' spin on four P, it has 4 P at 2.67 Å, where In had 4 P at 2.54 Å. At a charge of 0, it has 4 P at 2.72 Å, where In had 4 P at 2.54 Å.", "The defect's own relaxation in DD-RSH-CAM gained 0.02 eV at +2, 0.02 eV at +1 and 0.02 eV at 0.", "At a charge of +1 the defect can capture an electron from the conduction-band bottom, which frees 1.30 eV. The atoms then move, by 1.4 amu^½ Å in mass-weighted distance, and give 0.18 eV to phonons, so the emission peaks at 1.12 eV. Of that relaxation, 0.05 eV is the correction for the cell's size, mostly for the ions' polarisation beyond it. The motion and its forces are only those within the cell. By the forces that set off that motion, the phonons' mean energy is 40 meV, and so the Huang–Rhys factor is 4.6. That makes the band 0.20 eV wide at half its height in the cold, and 0.25 eV at 300 K. The two states' parabolas cross 1.7 eV up, which is the classical barrier to capture without light. Any error in DD-RSH-CAM's gap passes into these energies. Stiff modes rule the phonons' mean energy, so the Huang–Rhys factor is a lower bound. This hybrid's light, as it's calculated here, wasn't checked against measurement."]}, "run_times": ["HSE06 single point, with a search for lower states, in our DFT code, 2 runs (48 atoms): 66 to 105 s each on 8 vCPUs (AMD EPYC, Intel Xeon).", "HSE06 relaxation, with a search for lower states, in our DFT code, 4 runs (48 atoms): 31 to 407 s each on 8 vCPUs (AMD EPYC, Intel Xeon).", "HSE06 band edges of the host in our DFT code (4 atoms): 3 s on 16 vCPUs (AMD EPYC).", "HSE06 relaxation of the host's own cell in our DFT code (4 atoms): 10 s on 8 vCPUs (Intel Xeon).", "HSE06 band edges of the host in our DFT code (4 atoms): 5 s on 8 vCPUs (AMD EPYC).", "DD-RSH-CAM single point, with a search for lower states, in our DFT code, 2 runs (48 atoms): 45 to 85 s each on 8 vCPUs (AMD EPYC).", "DD-RSH-CAM relaxation, with a search for lower states, in our DFT code, 4 runs (48 atoms): 56 to 500 s each on 8 vCPUs (AMD EPYC, Intel Xeon).", "DD-RSH-CAM band edges of the host in our DFT code (4 atoms): 5 s on 16 vCPUs (AMD EPYC).", "DD-RSH-CAM relaxation of the host's own cell in our DFT code (4 atoms): 28 s on 8 vCPUs (Intel Xeon).", "DD-RSH-CAM band edges of the host in our DFT code (4 atoms): 12 s on 8 vCPUs (Intel Xeon).", "HSE06 single point of a reference in our DFT code, 2 runs (1 to 2 atoms): 15 to 16 s each on 8 vCPUs (AMD EPYC).", "r²SCAN single point, with a search for lower states, in our DFT code, 4 runs (48 atoms): 45 to 185 s each on 8 vCPUs (Intel Xeon).", "r²SCAN single point of a reference in our DFT code, 2 runs (1 to 2 atoms): 4 to 6 s each on 8 vCPUs (AMD EPYC).", "G₀W₀ of the host in our DFT code (4 atoms): 7 s on 16 vCPUs (AMD EPYC).", "G₀W₀ of a doped supercell in our DFT code, 2 runs (48 atoms): 36 to 45 s each on 16 vCPUs (AMD EPYC, Intel Xeon)."]}